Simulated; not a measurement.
{"formula": "Ce4O4S3", "space_group": "Pbam", "property": "a calculation that gave no result", "of": {"calculation": "magnetocrystalline anisotropy", "settings": {"functional": "r2SCAN", "self-consistent": false}}, "method": {"name": "magnetocrystalline anisotropy, for the crystal as relaxed in r²SCAN", "program": "dft"}, "notes": ["The remaining notes are on the crystal's structure and ground state.", "r²SCAN leaves the 4f electron of trivalent Ce at the Fermi level, which can make an insulator a metal. A partly filled 4f shell has several states in r²SCAN, and a calculation can end in one that is up to 0.1 eV per atom above the lowest.", "Without a U, r²SCAN can turn an insulating oxide or halide with moments into a metal.", "r²SCAN can give a metal moments that are too large, or that the real one lacks, and can choose the wrong order."], "caution": "The crystal's structure or ground state is in some doubt; see the notes after the results.", "structure": {"cell": {"a": 6.852, "b": 14.755, "c": 3.953}, "sites": [["Ce", "4g", 0.2084, 0.3418, 0], ["Ce", "4h", 0.2171, 0.5773, 0.5], ["O", "4g", 0.1188, 0.6221, 0], ["O", "4h", 0.1397, 0.4289, 0.5], ["S", "2a", 0, 0, 0], ["S", "4h", 0.0058, 0.2201, 0.5]], "relaxed_in": "r²SCAN", "starting_structure": "a measured one from the Crystallography Open Database"}, "ground_state": {"method": "r²SCAN", "program": "dft", "energy_above_hull_meV_per_atom": 0, "magnetic_order": "ferrimagnetic", "kind_of_order_is_decided_in_this_method": false}, "notes_on_the_results": {"notes": ["The anisotropy is not settled, since the spins' response to spin–orbit coupling could not be solved.", "The remaining notes are on the crystal's structure and ground state.", "The magnetic order is undecided, since the lowest states are too close to rank with confidence."]}, "run_times": {"this_calculation": ["r²SCAN single point with force-theorem magnetic anisotropy, stopped by an error (22 atoms, 120 k-points, spin-polarised): 18 min on 16 vCPUs (AMD EPYC)."]}}